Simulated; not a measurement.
{"formula": "ZrPd5Au6", "space_group": "Cmmm", "property": "orbital make-up of the electronic states", "method": {"name": "r²SCAN, with Löwdin's projections of the states", "program": "our DFT code", "known_error": "In our tests on 61 crystals, our DFT code and VASP agreed within 0.05 eV on a centre and 1 point on a share nine times in ten, but another choice of orbitals often changes a share by 10 to 60% of itself, and typically moves a centre by 0.1 eV, or by 0.3 for an early metal's d and 0.7 for a metal's p."}, "notes": ["Our DFT code projects the states on free atoms' orbitals, made orthogonal by Löwdin's method, and our own script averages over energy, so counts and shares are approximate.", "A shell's centre is the mean energy of the middle 80% of its filled states, over all its element's atoms, and its marks are the means around their 10% and 90% points. Its count includes its share of the bonds, so a formally empty shell has one too.", "Energies are from the Fermi level, and states are counted down to −12 eV, or −17 for Zr 4d. A shell may have gaps between its marks, so its centre is a mean and needn't be a level. Weight in a distant band can pull a mark far out, and the centre too.", "Densities of states are of both spins, and are converged to about 5%, except beside narrow peaks and in dips. Those at the Fermi level are averaged over about 0.1 eV, so beside a steep edge they take in its tail.", "The rest of the states lies in shells that aren't named, such as most elements' outer s, or in no orbital, as between the atoms. Most metals' empty p shells aren't projected on, so their neighbours' counts and shares take in part of that weight.", "These states are calculated without spin–orbit coupling, which would split Au 5d."], "values": {"filled_shells": {"Zr 4d": {"electrons_per_atom": 2.8, "centre_eV": -3.63, "lower_mark_eV": -6.3, "upper_mark_eV": -0.6}, "Pd 4d": {"electrons_per_atom": 9.4, "centre_eV": -2.44, "lower_mark_eV": -5.1, "upper_mark_eV": -0.9}, "Au 5d": {"electrons_per_atom": 9.7, "centre_eV": -4.61, "lower_mark_eV": -6.2, "upper_mark_eV": -2.1}}, "states_at_the_fermi_level_per_eV_per_atom": 0.41, "mean_states_per_eV_per_atom_in_ranges_from_the_fermi_level": {"−1.5 to 0 eV": 0.99, "−0.3 to 0 eV": 0.5, "0 to 0.3 eV": 0.37, "0 to 1.5 eV": 0.43}, "shares_at_the_fermi_level_percent": {"Pd 4d": 39, "Au 5d": 15, "Zr 4d": 13, "the rest": 33}, "states_at_the_fermi_level_per_eV_per_atom_of_its_element": {"Zr 4d": 0.63, "Pd 4d": 0.38, "Au 5d": 0.12}}, "structure": {"cell": {"a": 4.034, "b": 12.19, "c": 8.083}, "sites": [["Zr", "2a", 0, 0, 0], ["Pd", "2d", 0, 0, 0.5], ["Pd", "4i", 0, 0.3394, 0], ["Pd", "4j", 0, 0.3344, 0.5], ["Au", "4l", 0, 0.5, 0.255], ["Au", "8n", 0, 0.1679, 0.2528]], "relaxed_in": "r²SCAN", "starting_structure": "a calculated one from the Alexandria database"}, "ground_state": {"method": "r²SCAN", "program": "our DFT code", "energy_above_hull_meV_per_atom": 42, "magnetic_order": "none"}, "notes_on_the_results": {"notes": ["Within 1.5 eV of the Fermi level the density of states, per eV and atom and averaged over about 0.1 eV, is highest (1.67) at −0.95 eV. Within 1.5 eV of the Fermi level it is lowest (0.36) at +0.20 eV."]}, "run_times": {"this_property": ["Our DFT code, r²SCAN single point with density of states (12 atoms, 405 k-points, 2,312-point k-mesh for the density of states): 73 s on 16 vCPUs (Intel Xeon)."]}}